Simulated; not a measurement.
{"formula": "Fe3O4", "space_group": "Imma", "property": "orbital make-up of the electronic states", "method": {"name": "r²SCAN+U (U = 2.5 eV on Fe), with Löwdin's projections of the states", "program": "our DFT code", "known_error": "In our tests on eleven compounds of Cr to Ni, VASP's U, which acts on other orbitals than our DFT code's, gave the d states 1 to 9 points more of the valence edge, in one made the lowest empty state another band's, and moved the d states' centre up by up to 0.4 eV and the anion's p down by up to 0.6 in the five where those were compared, while another choice of orbitals often changes a share by 10 to 60% of itself."}, "notes": ["Our DFT code projects the states on free atoms' orbitals, made orthogonal by Löwdin's method, and our own script averages over energy, so counts and shares are approximate.", "A shell's centre is the mean energy of the middle 80% of its filled states, over all its element's atoms, and its marks are the means around their 10% and 90% points. Its count includes its share of the bonds, so a formally empty shell has one too.", "What a shell has below the lowest energy that is counted, as in the 2s bands of N, O and F, is left out, so its count can be short.", "Energies are from the valence-band top, and states are counted down to −12 eV. A shell may have gaps between its marks, so its centre is a mean and needn't be a level. Weight in a distant band can pull a mark far out, and the centre too.", "The U lowers the filled states of the shell that it acts on and raises the empty ones, so these figures depend on its size.", "The shares of the highest filled and the lowest empty state are means over any states that are degenerate with them. Those within 0.3 eV can differ, since a flatter band nearby can outweigh that state.", "The rest of the states lies in shells that aren't named, such as most elements' outer s, or in no orbital, as between the atoms. Most metals' empty p shells aren't projected on, so their neighbours' counts and shares take in part of that weight.", "The remaining notes are on the crystal's structure and ground state.", "In our tests on oxides, the gap in r²SCAN with a U missed measured ones by 0.5 eV on average, and was about as often too wide as too narrow.", "r²SCAN+U can choose the wrong magnetic order, or give one to a crystal that really has none.", "With a U, an order of the d orbitals can distort a crystal far more than it really does."], "caution": "The crystal's structure or ground state is in some doubt; see the notes after the results.", "structure": {"cell": {"a": 5.914, "b": 5.979, "c": 8.506}, "sites": [["Fe", "4a", 0, 0, 0], ["Fe", "4c", 0.25, 0.25, 0.25], ["Fe", "4e", 0, 0.25, 0.6309], ["O", "8h", 0, 0.0041, 0.2382], ["O", "8i", 0.2358, 0.25, 0.9982]], "relaxed_in": "r²SCAN+U (U = 2.5 eV on Fe)", "starting_structure": "a measured one from the Crystallography Open Database"}, "values": {"filled_shells": {"Fe 3d": {"electrons_per_atom": 5.9, "centre_eV": -5.89, "lower_mark_eV": -8.4, "upper_mark_eV": -1.8}, "O 2p": {"electrons_per_atom": 5.2, "centre_eV": -4.65, "lower_mark_eV": -7.5, "upper_mark_eV": -2.3}}, "shares_within_0.3_eV_of_the_valence_band_top_percent": {"Fe 3d": 90, "O 2p": 9, "the rest": 1}, "shares_within_0.3_eV_of_the_conduction_band_bottom_percent": {"Fe 3d": 92, "O 2p": 5, "the rest": 2}, "shares_of_the_highest_filled_state_percent": {"Fe 3d": 79, "O 2p": 20, "the rest": 1}, "shares_of_the_lowest_empty_state_percent": {"Fe 3d": 94, "O 2p": 3, "the rest": 3}, "other_spins_edge_below_the_valence_band_top_eV": 0.94, "other_spins_edge_above_the_conduction_band_bottom_eV": 0.77, "top_and_bottom_have_opposite_spins": false}, "ground_state": {"method": "r²SCAN+U", "program": "our DFT code", "energy_above_hull_meV_per_atom": 0, "magnetic_order": "ferrimagnetic"}, "notes_on_the_results": {"notes": ["The remaining notes are on the crystal's structure and ground state.", "The crystal's relaxation began in space group Fd-3m with 14 atoms in the primitive cell, and didn't keep that symmetry.", "The electrons with a U may settle in several states, and this is the lowest that a search found in this cell."]}, "run_times": {"this_property": ["Our DFT code, r²SCAN+U single point with density of states (14 atoms, 7×7×7 k-mesh, 13×13×13 k-mesh for the density of states, spin-polarised): 1.7 min on 16 vCPUs (Intel Xeon)."]}}